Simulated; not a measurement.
{"material": "amorphous Hf₀.₆Si₀.₄O₂ on GaP", "family": "amorphous insulators on silicon, germanium and other cubic channels", "design": {"channel": "GaP", "host": "Hf", "guest": "Si", "share": 0.4, "nitrogen": 0}, "what": "one periodic stack of amorphous Hf₀.₆Si₀.₄O₂ and GaP(001), with two interfaces", "formula": "Ga48Hf24O92P40Si16", "method": "A stack is periodic, with two abrupt interfaces on GaP(001), and has no native oxide, interlayer, hydrogen or fixed charge. Both of the channel's faces end in Ga. The insulator has just enough extra anions to take the electrons of the faces' cut bonds. The insulator was melted and quenched between the faces by the learned potential PET-MAD, with every mass set to 25 u, under restraints that keep the channel whole, its back bonds free of anions, the anions apart and the film unpolarised. Then r²SCAN relaxed it for up to about eight steps at one k-point, with the channel's inner planes held, and lined up the two sides by the potentials at their atoms. The insulator's edges are medians over 6 cells of the glass alone, which PET-MAD quenched and r²SCAN relaxed. They are from PBE0 with 1/ε∞ of exact exchange, in one snapshot of PET-MAD's zero-point and 300 K vibrations. The channel's edges are HSE06's at r²SCAN's lattice, with the valence edge raised as spin–orbit coupling raises r²SCAN's. The code is our DFT code, but for the channel's lattice and spin–orbit shift and the glass's ε∞, which are VASP's.", "check_against_measurements": {"summary": "This method failed its check, against internal photoemission from one group on 12 channels and photoemission from seven groups on silicon. Between channels, a change in the insulator's conduction edge over the channel's valence edge was 0.68 eV off (root mean square), where 0.5 was allowed and predicting no change gives 0.70. A change of insulator was 0.69 eV off for electrons, against 0.64, and 0.87 for holes, against 0.92. Without silica, both were about twice as far off as predicting no change. Against internal photoemission, the conduction edges of insulators other than silica lay 0.5 eV too low on silicon, on average, and 0.5 eV too high on germanium. Barriers for holes were 0.7 eV too high on average, and Al₂O₃'s and HfO₂'s on silicon 0.9 to 2.3 eV too high. Nine of the alloy channels weren't compared, SiGe among them. The channel's gap, which the barrier for electrons subtracts, is unchecked, as are the density, the permittivity and the bonds.", "properties": {}}, "caveats": ["The potential feels no long-range field, and it sets where the ions near the interface end up, and so the interface's dipole. Melting eight pairs again in r²SCAN moved their mean barriers by up to 0.7 eV, and the standard errors leave that out.", "A stack has a gap if r²SCAN gives it over 0.3 eV at its one k-point. The others are averaged in, and the mean is unsound if they are the majority.", "By our own rule, a cell is partly crystallised if its cations' strongest Bragg peak is over half a perfect crystal's. Glassy ones have 0.15 to 0.4 of it, and some lie between.", "The hybrid's gaps of these glasses can miss those of real films by about 2 eV either way. Silica's is 9.9 eV against a measured 8.9 (Afanas'ev and Stesmans, 2000)."], "this_stack": {"electron_barrier_ev": 2.572, "hole_barrier_ev": 2.565, "r2scan_gap_at_one_k_point_ev": 2.114}, "mean_of_all_stacks": {"electron_barrier_ev": 2.236, "hole_barrier_ev": 2.903, "percent_with_a_gap": 100.0}, "partly_crystallised": false, "strongest_bragg_peak_of_the_cations": 0.285, "mean_atom_of_the_channel_faces": {"bonds_to_insulator_anions": 1.938, "bonds_to_insulator_cations": 0.0, "bonds_along_the_face": 0.0, "share_with_under_four_bonds": 0.062}, "largest_force_left_ev_angstrom": 0.117, "quench_ps": 13.8, "structure_from_learned_potential": {"lattice_angstrom": [[10.9, 0.0, 0.0], [0.0, 10.9, 0.0], [0.0, 0.0, 32.298]], "sites_fractional": [["Ga", 0.0212, 0.0327, 0.4204], ["Ga", 0.2385, 0.2761, 0.4158], ["Ga", 0.0337, 0.5231, 0.4143], ["Ga", 0.2441, 0.7469, 0.4111], ["Ga", 0.4482, 0.9658, 0.4195], ["Ga", 0.7524, 0.241, 0.4179], ["Ga", 0.474, 0.4691, 0.4299], ["Ga", 0.7307, 0.7639, 0.4225], ["P", 0.1233, 0.3854, 0.3692], ["P", 0.3645, 0.1291, 0.3821], ["P", 0.1199, 0.8847, 0.3771], ["P", 0.3862, 0.6185, 0.3803], ["P", 0.6197, 0.3746, 0.3837], ["P", 0.8756, 0.1208, 0.3761], ["P", 0.6122, 0.8834, 0.3791], ["P", 0.8724, 0.6356, 0.3846], ["Ga", 0.9967, 0.2479, 0.3347], ["Ga", 0.2501, 0.0031, 0.3361], ["Ga", 0.9957, 0.7522, 0.3376], ["Ga", 0.2601, 0.5088, 0.3347], ["Ga", 0.5007, 0.2493, 0.339], ["Ga", 0.7468, 0.9988, 0.3364], ["Ga", 0.5013, 0.747, 0.3372], ["Ga", 0.7478, 0.5018, 0.3405], ["P", 0.125, 0.125, 0.2953], ["P", 0.375, 0.375, 0.2953], ["P", 0.125, 0.625, 0.2953], ["P", 0.375, 0.875, 0.2953], ["P", 0.625, 0.125, 0.2953], ["P", 0.875, 0.375, 0.2953], ["P", 0.625, 0.625, 0.2953], ["P", 0.875, 0.875, 0.2953], ["Ga", 0.0, 0.0, 0.2531], ["Ga", 0.25, 0.25, 0.2531], ["Ga", 0.0, 0.5, 0.2531], ["Ga", 0.25, 0.75, 0.2531], ["Ga", 0.5, 0.0, 0.2531], ["Ga", 0.75, 0.25, 0.2531], ["Ga", 0.5, 0.5, 0.2531], ["Ga", 0.75, 0.75, 0.2531], ["P", 0.125, 0.375, 0.2109], ["P", 0.375, 0.125, 0.2109], ["P", 0.125, 0.875, 0.2109], ["P", 0.375, 0.625, 0.2109], ["P", 0.625, 0.375, 0.2109], ["P", 0.875, 0.125, 0.2109], ["P", 0.625, 0.875, 0.2109], ["P", 0.875, 0.625, 0.2109], ["Ga", 0.0, 0.25, 0.1687], ["Ga", 0.25, 0.0, 0.1687], ["Ga", 0.0, 0.75, 0.1687], ["Ga", 0.25, 0.5, 0.1687], ["Ga", 0.5, 0.25, 0.1687], ["Ga", 0.75, 0.0, 0.1687], ["Ga", 0.5, 0.75, 0.1687], ["Ga", 0.75, 0.5, 0.1687], ["P", 0.125, 0.125, 0.1266], ["P", 0.375, 0.375, 0.1266], ["P", 0.125, 0.625, 0.1266], ["P", 0.375, 0.875, 0.1266], ["P", 0.625, 0.125, 0.1266], ["P", 0.875, 0.375, 0.1266], ["P", 0.625, 0.625, 0.1266], ["P", 0.875, 0.875, 0.1266], ["Ga", 0.0079, 0.9928, 0.0858], ["Ga", 0.2507, 0.254, 0.0852], ["Ga", 0.0019, 0.4996, 0.0821], ["Ga", 0.2572, 0.7438, 0.0822], ["Ga", 0.5037, 0.9956, 0.0835], ["Ga", 0.7498, 0.2511, 0.0832], ["Ga", 0.5079, 0.4922, 0.0811], ["Ga", 0.7512, 0.7437, 0.0825], ["P", 0.1352, 0.3771, 0.0388], ["P", 0.3758, 0.1268, 0.046], ["P", 0.1253, 0.8667, 0.0424], ["P", 0.3929, 0.6229, 0.0377], ["P", 0.6267, 0.3579, 0.0347], ["P", 0.884, 0.124, 0.0441], ["P", 0.6211, 0.8651, 0.0378], ["P", 0.8746, 0.6174, 0.0385], ["Ga", 0.039, 0.2143, 0.0042], ["Ga", 0.2535, 0.9988, 0.006], ["Ga", 0.9772, 0.7699, 0.9978], ["Ga", 0.2844, 0.4839, 0.996], ["Ga", 0.4742, 0.2347, 0.9934], ["Ga", 0.7842, 0.9685, 0.0098], ["Ga", 0.5355, 0.7147, 0.9877], ["Ga", 0.747, 0.4937, 0.9933], ["O", 0.1529, 0.6277, 0.4386], ["O", 0.9765, 0.6241, 0.7274], ["O", 0.2365, 0.392, 0.5326], ["Hf", 0.52, 0.8332, 0.5907], ["O", 0.3967, 0.85, 0.8695], ["O", 0.0899, 0.1916, 0.4383], ["O", 0.4314, 0.7864, 0.7779], ["O", 0.3602, 0.398, 0.7644], ["Si", 0.7154, 0.0951, 0.8867], ["O", 0.2329, 0.0822, 0.5022], ["O", 0.8305, 0.0353, 0.8599], ["O", 0.0598, 0.125, 0.6752], ["Hf", 0.5369, 0.8521, 0.8246], ["O", 0.8795, 0.8883, 0.9755], ["Si", 0.0025, 0.1921, 0.7169], ["O", 0.0283, 0.2427, 0.5159], ["O", 0.2841, 0.4641, 0.6913], ["O", 0.2535, 0.5642, 0.9476], ["O", 0.599, 0.5147, 0.556], ["O", 0.1111, 0.4288, 0.8116], ["O", 0.2654, 0.0132, 0.9084], ["O", 0.4216, 0.2738, 0.8412], ["O", 0.3222, 0.8605, 0.4449], ["O", 0.7126, 0.8465, 0.8173], ["O", 0.5903, 0.2217, 0.7797], ["Si", 0.8996, 0.7332, 0.7021], ["O", 0.1116, 0.0898, 0.8543], ["Hf", 0.3184, 0.9316, 0.5059], ["O", 0.0557, 0.5456, 0.8954], ["O", 0.4589, 0.1599, 0.6119], ["O", 0.4927, 0.3313, 0.6967], ["Hf", 0.1331, 0.1526, 0.9139], ["O", 0.7858, 0.4968, 0.855], ["O", 0.793, 0.7295, 0.8965], ["O", 0.9933, 0.9599, 0.47], ["O", 0.9538, 0.6749, 0.8203], ["O", 0.3531, 0.8326, 0.6135], ["O", 0.9466, 0.314, 0.88], ["Si", 0.4035, 0.437, 0.7192], ["Hf", 0.8641, 0.8331, 0.854], ["O", 0.6551, 0.9422, 0.6064], ["Hf", 0.7636, 0.0773, 0.5925], ["O", 0.81, 0.6144, 0.5134], ["O", 0.4003, 0.2332, 0.5381], ["Hf", 0.9674, 0.481, 0.8489], ["O", 0.0574, 0.7016, 0.9566], ["O", 0.0618, 0.421, 0.4617], ["O", 0.6224, 0.9872, 0.9023], ["Si", 0.9299, 0.6589, 0.5393], ["O", 0.8511, 0.1915, 0.716], ["Hf", 0.6325, 0.6286, 0.5055], ["O", 0.0256, 0.8699, 0.8851], ["O", 0.3296, 0.6078, 0.8183], ["Si", 0.5674, 0.5307, 0.6052], ["O", 0.974, 0.9179, 0.8049], ["Hf", 0.6905, 0.584, 0.8966], ["O", 0.6497, 0.4681, 0.6417], ["O", 0.8053, 0.4231, 0.9422], ["Si", 0.2123, 0.8371, 0.5985], ["Hf", 0.4293, 0.4263, 0.5338], ["O", 0.4577, 0.4228, 0.6018], ["O", 0.6222, 0.6585, 0.4455], ["Si", 0.0691, 0.0762, 0.6285], ["O", 0.7548, 0.6999, 0.6991], ["Hf", 0.7532, 0.274, 0.7599], ["O", 0.8176, 0.0169, 0.5283], ["Hf", 0.5478, 0.292, 0.6413], ["O", 0.7675, 0.872, 0.4706], ["Hf", 0.6525, 0.0232, 0.494], ["O", 0.8642, 0.2968, 0.4551], ["O", 0.6603, 0.6143, 0.9662], ["Si", 0.0185, 0.6495, 0.6259], ["Hf", 0.1903, 0.2148, 0.5423], ["O", 0.7028, 0.2161, 0.6248], ["Hf", 0.4198, 0.3347, 0.9082], ["O", 0.2035, 0.8204, 0.8064], ["O", 0.2214, 0.7203, 0.8932], ["O", 0.9892, 0.2488, 0.9506], ["O", 0.4345, 0.9895, 0.5538], ["O", 0.6189, 0.1329, 0.5458], ["Hf", 0.4044, 0.6441, 0.8893], ["O", 0.6367, 0.1931, 0.859], ["O", 0.1413, 0.7094, 0.6063], ["Si", 0.8716, 0.2995, 0.9234], ["O", 0.0478, 0.336, 0.7154], ["O", 0.5262, 0.4899, 0.9082], ["Hf", 0.6605, 0.5496, 0.7011], ["O", 0.2023, 0.6667, 0.7507], ["O", 0.8692, 0.2496, 0.8029], ["O", 0.244, 0.2775, 0.905], ["O", 0.5517, 0.6703, 0.6167], ["O", 0.932, 0.0607, 0.6093], ["O", 0.9409, 0.8473, 0.7293], ["Si", 0.3021, 0.718, 0.7858], ["Hf", 0.193, 0.5336, 0.4939], ["Si", 0.0027, 0.284, 0.4694], ["O", 0.7754, 0.1838, 0.9225], ["O", 0.4945, 0.0343, 0.8201], ["O", 0.1498, 0.1065, 0.9772], ["O", 0.3569, 0.5854, 0.5146], ["Hf", 0.0371, 0.7645, 0.7754], ["O", 0.4914, 0.5592, 0.7184], ["Hf", 0.1135, 0.4997, 0.7094], ["O", 0.1446, 0.1706, 0.5978], ["Si", 0.8896, 0.9117, 0.5008], ["O", 0.9238, 0.6208, 0.5873], ["O", 0.5618, 0.6774, 0.8585], ["Si", 0.5301, 0.1779, 0.8235], ["Si", 0.1391, 0.6319, 0.9245], ["O", 0.4782, 0.1693, 0.9392], ["O", 0.2189, 0.85, 0.5476], ["O", 0.4759, 0.7587, 0.9366], ["O", 0.3239, 0.3917, 0.4475], ["Hf", 0.2889, 0.4219, 0.8203], ["O", 0.9467, 0.7469, 0.6545], ["O", 0.9341, 0.8072, 0.5318], ["Si", 0.4766, 0.1299, 0.564], ["O", 0.4851, 0.9843, 0.475], ["O", 0.0565, 0.6071, 0.521], ["O", 0.3848, 0.9364, 0.979], ["Hf", 0.9727, 0.0991, 0.8149], ["O", 0.0565, 0.5311, 0.6524], ["O", 0.541, 0.461, 0.4835], ["Hf", 0.4445, 0.9562, 0.9231], ["O", 0.6707, 0.1288, 0.4491], ["O", 0.3876, 0.3683, 0.9719], ["O", 0.0481, 0.1257, 0.7588], ["O", 0.5674, 0.7801, 0.533], ["O", 0.1403, 0.9467, 0.6217], ["O", 0.3253, 0.4738, 0.8775], ["Hf", 0.1889, 0.8925, 0.8668], ["O", 0.7439, 0.4402, 0.7366]]}, "structure_after_r2scan": {"lattice_angstrom": [[10.9, 0.0, 0.0], [0.0, 10.9, 0.0], [0.0, 0.0, 32.298]], "sites_fractional": [["Ga", 0.0213, 0.0335, 0.4225], ["Ga", 0.2411, 0.275, 0.4185], ["Ga", 0.0334, 0.5243, 0.4171], ["Ga", 0.2428, 0.7455, 0.4136], ["Ga", 0.4489, 0.9635, 0.4227], ["Ga", 0.752, 0.2428, 0.419], ["Ga", 0.474, 0.4675, 0.4315], ["Ga", 0.7278, 0.7626, 0.4249], ["P", 0.124, 0.3856, 0.3719], ["P", 0.3652, 0.127, 0.384], ["P", 0.1198, 0.8849, 0.3791], ["P", 0.3838, 0.6171, 0.382], ["P", 0.6194, 0.3756, 0.3842], ["P", 0.8757, 0.1211, 0.3774], ["P", 0.6112, 0.8824, 0.3805], ["P", 0.8721, 0.6362, 0.3863], ["Ga", 0.9977, 0.2489, 0.3355], ["Ga", 0.2501, 0.0029, 0.3369], ["Ga", 0.9961, 0.7523, 0.3382], ["Ga", 0.2586, 0.5074, 0.3353], ["Ga", 0.5005, 0.2486, 0.3394], ["Ga", 0.7465, 0.9987, 0.337], ["Ga", 0.5, 0.746, 0.3378], ["Ga", 0.748, 0.5021, 0.3407], ["P", 0.125, 0.125, 0.2953], ["P", 0.375, 0.375, 0.2953], ["P", 0.125, 0.625, 0.2953], ["P", 0.375, 0.875, 0.2953], ["P", 0.625, 0.125, 0.2953], ["P", 0.875, 0.375, 0.2953], ["P", 0.625, 0.625, 0.2953], ["P", 0.875, 0.875, 0.2953], ["Ga", 0.0, 0.0, 0.2531], ["Ga", 0.25, 0.25, 0.2531], ["Ga", 0.0, 0.5, 0.2531], ["Ga", 0.25, 0.75, 0.2531], ["Ga", 0.5, 0.0, 0.2531], ["Ga", 0.75, 0.25, 0.2531], ["Ga", 0.5, 0.5, 0.2531], ["Ga", 0.75, 0.75, 0.2531], ["P", 0.125, 0.375, 0.2109], ["P", 0.375, 0.125, 0.2109], ["P", 0.125, 0.875, 0.2109], ["P", 0.375, 0.625, 0.2109], ["P", 0.625, 0.375, 0.2109], ["P", 0.875, 0.125, 0.2109], ["P", 0.625, 0.875, 0.2109], ["P", 0.875, 0.625, 0.2109], ["Ga", 0.0, 0.25, 0.1687], ["Ga", 0.25, 0.0, 0.1687], ["Ga", 0.0, 0.75, 0.1687], ["Ga", 0.25, 0.5, 0.1687], ["Ga", 0.5, 0.25, 0.1687], ["Ga", 0.75, 0.0, 0.1687], ["Ga", 0.5, 0.75, 0.1687], ["Ga", 0.75, 0.5, 0.1687], ["P", 0.125, 0.125, 0.1266], ["P", 0.375, 0.375, 0.1266], ["P", 0.125, 0.625, 0.1266], ["P", 0.375, 0.875, 0.1266], ["P", 0.625, 0.125, 0.1266], ["P", 0.875, 0.375, 0.1266], ["P", 0.625, 0.625, 0.1266], ["P", 0.875, 0.875, 0.1266], ["Ga", 0.0052, 0.9947, 0.086], ["Ga", 0.2486, 0.2558, 0.0854], ["Ga", 0.0005, 0.5004, 0.0826], ["Ga", 0.2557, 0.7445, 0.0829], ["Ga", 0.5029, 0.996, 0.0838], ["Ga", 0.7474, 0.2529, 0.0839], ["Ga", 0.5057, 0.4929, 0.0815], ["Ga", 0.7493, 0.7455, 0.0828], ["P", 0.1317, 0.3782, 0.0393], ["P", 0.3733, 0.1266, 0.0476], ["P", 0.1231, 0.8668, 0.044], ["P", 0.388, 0.6236, 0.0392], ["P", 0.6219, 0.3581, 0.0365], ["P", 0.8795, 0.1257, 0.0455], ["P", 0.6178, 0.8654, 0.0385], ["P", 0.87, 0.6173, 0.0403], ["Ga", 0.0347, 0.2138, 0.006], ["Ga", 0.2522, 0.9978, 0.0077], ["Ga", 0.9739, 0.7695, 0.0012], ["Ga", 0.2816, 0.4841, 0.9971], ["Ga", 0.4704, 0.2341, 0.9951], ["Ga", 0.7798, 0.9712, 0.0106], ["Ga", 0.5279, 0.7151, 0.9895], ["Ga", 0.7421, 0.4937, 0.9957], ["O", 0.1506, 0.6297, 0.4427], ["O", 0.9634, 0.6201, 0.7317], ["O", 0.2333, 0.3845, 0.534], ["Hf", 0.5175, 0.8226, 0.594], ["O", 0.3855, 0.8456, 0.8716], ["O", 0.0916, 0.1917, 0.4409], ["O", 0.4171, 0.7816, 0.7795], ["O", 0.3522, 0.3937, 0.7669], ["Si", 0.7049, 0.0939, 0.8903], ["O", 0.2291, 0.0698, 0.5074], ["O", 0.8212, 0.0355, 0.8639], ["O", 0.0596, 0.1207, 0.6785], ["Hf", 0.5235, 0.8463, 0.8261], ["O", 0.882, 0.891, 0.9791], ["Si", 0.9969, 0.1865, 0.7194], ["O", 0.0247, 0.2396, 0.5177], ["O", 0.2713, 0.46, 0.6945], ["O", 0.2525, 0.5643, 0.9485], ["O", 0.5968, 0.5022, 0.5577], ["O", 0.0995, 0.4273, 0.8157], ["O", 0.2533, 0.005, 0.9122], ["O", 0.41, 0.2691, 0.8438], ["O", 0.3237, 0.8565, 0.4477], ["O", 0.7004, 0.8478, 0.822], ["O", 0.5812, 0.2129, 0.7829], ["Si", 0.886, 0.7284, 0.7059], ["O", 0.1028, 0.0891, 0.8568], ["Hf", 0.3191, 0.922, 0.5089], ["O", 0.0438, 0.5406, 0.9003], ["O", 0.4481, 0.1487, 0.6143], ["O", 0.4795, 0.3235, 0.6987], ["Hf", 0.1259, 0.147, 0.9169], ["O", 0.7751, 0.4997, 0.8606], ["O", 0.7787, 0.7359, 0.9014], ["O", 0.9888, 0.966, 0.4726], ["O", 0.9433, 0.6738, 0.8256], ["O", 0.3532, 0.8283, 0.6194], ["O", 0.9325, 0.3136, 0.8825], ["Si", 0.3928, 0.4311, 0.721], ["Hf", 0.8525, 0.8343, 0.8582], ["O", 0.6545, 0.9292, 0.6101], ["Hf", 0.7577, 0.0676, 0.5962], ["O", 0.8087, 0.6122, 0.517], ["O", 0.3957, 0.2229, 0.5401], ["Hf", 0.9554, 0.4819, 0.8527], ["O", 0.0566, 0.6921, 0.9625], ["O", 0.0602, 0.421, 0.4648], ["O", 0.6153, 0.9855, 0.9077], ["Si", 0.9284, 0.6599, 0.542], ["O", 0.846, 0.1799, 0.7182], ["Hf", 0.6308, 0.6199, 0.5079], ["O", 0.0146, 0.8717, 0.8903], ["O", 0.3173, 0.6054, 0.8216], ["Si", 0.5608, 0.518, 0.6062], ["O", 0.9675, 0.9155, 0.8094], ["Hf", 0.6749, 0.5905, 0.8993], ["O", 0.6411, 0.4536, 0.6433], ["O", 0.8019, 0.4176, 0.9476], ["Si", 0.2141, 0.8339, 0.6028], ["Hf", 0.4256, 0.4158, 0.5336], ["O", 0.4505, 0.4114, 0.6026], ["O", 0.6206, 0.6582, 0.4487], ["Si", 0.0648, 0.0732, 0.6311], ["O", 0.7432, 0.69, 0.7013], ["Hf", 0.7422, 0.263, 0.7602], ["O", 0.8143, 0.0148, 0.5318], ["Hf", 0.5366, 0.2806, 0.6434], ["O", 0.7637, 0.8754, 0.4731], ["Hf", 0.6527, 0.0293, 0.4953], ["O", 0.8639, 0.2961, 0.4567], ["O", 0.6528, 0.6134, 0.9696], ["Si", 0.0115, 0.6526, 0.6296], ["Hf", 0.1842, 0.2087, 0.5443], ["O", 0.6915, 0.1996, 0.6308], ["Hf", 0.4123, 0.3321, 0.9099], ["O", 0.191, 0.8139, 0.8089], ["O", 0.2078, 0.7189, 0.8956], ["O", 0.9814, 0.242, 0.9526], ["O", 0.4334, 0.9785, 0.557], ["O", 0.6148, 0.1277, 0.5499], ["Hf", 0.3893, 0.6398, 0.8909], ["O", 0.6227, 0.1905, 0.8632], ["O", 0.1384, 0.7098, 0.6128], ["Si", 0.8626, 0.296, 0.9264], ["O", 0.0371, 0.3323, 0.7194], ["O", 0.5142, 0.4907, 0.9116], ["Hf", 0.6496, 0.5393, 0.7014], ["O", 0.1884, 0.6576, 0.7539], ["O", 0.8531, 0.244, 0.8047], ["O", 0.237, 0.2729, 0.9119], ["O", 0.545, 0.6567, 0.6196], ["O", 0.9254, 0.0531, 0.6147], ["O", 0.9185, 0.8416, 0.7352], ["Si", 0.2887, 0.7128, 0.7878], ["Hf", 0.1902, 0.5314, 0.4972], ["Si", 0.0021, 0.2829, 0.471], ["O", 0.764, 0.1821, 0.9266], ["O", 0.4816, 0.0296, 0.8253], ["O", 0.1446, 0.1045, 0.9808], ["O", 0.3552, 0.5783, 0.5182], ["Hf", 0.0233, 0.759, 0.779], ["O", 0.4827, 0.5518, 0.7207], ["Hf", 0.101, 0.4965, 0.7118], ["O", 0.1342, 0.171, 0.6002], ["Si", 0.8861, 0.9132, 0.5027], ["O", 0.917, 0.6308, 0.5909], ["O", 0.5489, 0.6762, 0.8604], ["Si", 0.5188, 0.1731, 0.8266], ["Si", 0.1313, 0.6282, 0.9273], ["O", 0.4681, 0.1671, 0.9418], ["O", 0.2242, 0.8395, 0.5519], ["O", 0.4664, 0.7546, 0.9383], ["O", 0.3257, 0.3885, 0.4514], ["Hf", 0.2777, 0.4194, 0.8219], ["O", 0.9425, 0.7483, 0.66], ["O", 0.9341, 0.8069, 0.5325], ["Si", 0.4712, 0.1201, 0.5664], ["O", 0.4864, 0.9812, 0.4787], ["O", 0.0565, 0.6028, 0.5269], ["O", 0.3849, 0.9336, 0.9821], ["Hf", 0.9635, 0.0973, 0.8174], ["O", 0.0416, 0.5301, 0.6555], ["O", 0.5415, 0.4551, 0.485], ["Hf", 0.4356, 0.9513, 0.9247], ["O", 0.664, 0.1391, 0.4517], ["O", 0.3859, 0.3692, 0.9748], ["O", 0.0422, 0.1232, 0.7622], ["O", 0.5611, 0.7645, 0.5373], ["O", 0.1415, 0.9469, 0.6242], ["O", 0.3134, 0.4671, 0.8795], ["Hf", 0.1744, 0.8911, 0.8686], ["O", 0.7307, 0.431, 0.738]]}, "definitions": "The barrier for holes is the channel's valence edge less the insulator's, and that for electrons is the insulator's conduction edge less the channel's. By our own rule, the glass's valence edge passes over one filled level for every 20 anions, which in oxides usually puts it 0.2 to 0.7 eV under the highest, and with nitrogen can put it further. Its conduction edge passes over up to as many empty levels that are spread over fewer than ten atoms.", "run_times": ["r²SCAN and HSE06 on the channel's crystal in our DFT code (8 atoms): 15 s on 16 vCPUs (AMD EPYC).", "melt, quench and vibrations of the glass with PET-MAD, 6 runs (105 atoms): 1,187 to 1,259 s each on 4 vCPUs (Intel Xeon).", "r²SCAN relaxation of the glass in our DFT code, 6 runs (105 atoms): 178 to 429 s each on 16 vCPUs (AMD EPYC, Intel Xeon).", "levels of the glass in our DFT code, once with HSE06 and twice with dielectric-dependent PBE0, 6 runs (105 atoms): 356 to 573 s each on 16 vCPUs (AMD EPYC, Intel Xeon).", "melt and quench of the insulator on the channel with PET-MAD, 10 runs (220 atoms): 977 to 1,707 s each on 16 vCPUs (AMD EPYC).", "r²SCAN relaxation of the stack in our DFT code, 10 runs (220 atoms): 236 to 488 s each on 16 vCPUs (Intel Xeon)."]}